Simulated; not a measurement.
{"material": "Ge/Hg₀.₀₆₂₅Zn₀.₇₅Cd₀.₁₈₇₅S₀.₂₅Se₀.₇₅ on Ge(110)", "family": "junctions between semiconductors of different families", "design": {"substrate": "Ge", "face": "110", "first": "Ge", "second": "Hg0.0625Zn0.75Cd0.1875S0.25Se0.75"}, "junction": "Ge/Hg₀.₀₆₂₅Zn₀.₇₅Cd₀.₁₈₇₅S₀.₂₅Se₀.₇₅ on Ge(110)", "substrate": "Ge", "face": "110", "method": "VASP. Each layer is strained to the substrate's lattice and relaxed in r²SCAN+rVV10. Its band edges are HSE06's, plus the shift that spin–orbit coupling gives the valence edge in r²SCAN. A superlattice of the two, relaxed in r²SCAN, lines them up. An alloy's conduction edge is the centre of its lowest unfolded valley. Its valence edge comes from the centre of its cell's three top levels, split again by the standard three-band formula, with its parents' calculated splitting under this strain and the cell's own strength of spin–orbit coupling.", "check_against_measurements": {"summary": "Against 14 measured junctions between families, the barrier for holes missed by 0.38 eV on average and by up to 0.75. Ten have germanium or its tin alloy as one side, six of them from one laboratory, and all ten steps came out too large in size. Only two join a III–V to a II–VI, and both came out about 0.2 eV too small. The other two, with silicon and copper chloride, came out 0.6 eV too small, and silicon-rich layers were left out of these rules after that was seen. Ten were measured on (001), where the offset depends on the interface's make-up, and all were calculated on (110). Barriers for electrons missed by 0.34 on average, their changes were no better than predicting none, and the gaps weren't scored.", "properties": {"barrier for holes": {"bar": "missed, with values 0.38 eV off on average against a bar of 0.34, though its error in a change is 0.17 where predicting no change has 0.49", "least_change_taken_as_resolved": "0.65 eV"}}, "failed": {"barrier for electrons": "an error in a change of 0.34 eV, against a bar of 0.17 and 0.33 for predicting no change"}}, "limits": "The atoms are at rest and the interfaces abrupt. Each layer is taken as coherent and uniform, whether or not it could be grown so. This method's gaps are mostly too small, by up to about 0.3 eV in cubic III–V compounds, 0.5 in cubic II–VI ones and 0.9 in ZnO, so it can close a narrow gap that is really open. Real interfaces between families mix and dope each other, which is left out. Against the centre of the top levels in cells of 256 atoms, in r²SCAN without spin–orbit coupling, an alloy's valence edge was mostly within 0.04 eV, but up to 0.12 too low in alloys of very unlike anions, whose highest, partly localised level lay up to 0.18 above it. The small cell also mixes the valleys, so the conduction edge can lie 0.3 eV above the cell's lowest level, and is then uncertain by about 0.1.", "definition": "A barrier is the step in energy that a carrier meets in passing from the first layer into the second, as the mean of the superlattice's two interfaces. For electrons it is the second layer's conduction edge less the first's, and for holes the first layer's valence edge less the second's.", "barriers_eV": {"HSE06": {"electrons": -0.21, "holes": 1.491}, "HSE06 with spin–orbit coupling": {"electrons": -0.21, "holes": 1.5}}, "alignment_as_calculated": "of type II, with electrons in the second layer and holes in the first, whose edges lie 0.51 eV apart (within the method's error of touching), though its smaller barrier is near enough to zero for the method's error to change the type", "first_layer": {"material": "Ge", "cell": "four atoms", "unstrained_a_by_Vegards_law_A": 5.65, "mean_strain_in_plane_percent": 0.0, "strain_along_growth_axis_percent": -0.0, "mean_tensile_stress_in_plane_GPa": -0.1, "mean_bond_lengths_A": {"Ge–Ge": 2.447}, "band_gap_eV": {"HSE06": 0.812, "HSE06 with spin–orbit coupling": 0.716}, "HSE06_valleys_above_conduction_edge_eV": {"L": [-0.0, -0.0, 0.0, 0.0], "Γ": [0.09], "Δ": [0.24, 0.24, 0.24], "X": [0.44, 0.44, 0.44]}, "r2SCAN_splitting_of_top_two_valence_bands_eV": 0.0, "structure_before_relaxing": {"cell_A": [[3.995, 0.0, 0.0], [0.0, 5.65, 0.0], [0.0, 0.0, 3.995]], "symbols": ["Ge", "Ge", "Ge", "Ge"], "positions_A": [[0.0, 0.0, 0.999], [0.0, 1.412, 2.996], [1.998, 2.825, 2.996], [1.998, 4.238, 0.999]]}, "structure_after_relaxing": {"cell_A": [[3.995, 0.0, 0.0], [0.0, 5.65, 0.0], [0.0, 0.0, 3.995]], "symbols": ["Ge", "Ge", "Ge", "Ge"], "positions_A": [[0.0, 0.0, 0.999], [0.0, 1.412, 2.996], [1.998, 2.825, 2.996], [1.998, 4.238, 0.999]]}}, "second_layer": {"material": "Hg0.0625Zn0.75Cd0.1875S0.25Se0.75", "cell": "one special quasirandom structure of 32 atoms", "unstrained_a_by_Vegards_law_A": 5.7, "mean_strain_in_plane_percent": -0.88, "strain_along_growth_axis_percent": 0.51, "mean_tensile_stress_in_plane_GPa": -1.0, "mean_bond_lengths_A": {"Cd–S": 2.521, "Cd–Se": 2.605, "Hg–S": 2.533, "Hg–Se": 2.626, "Zn–S": 2.348, "Zn–Se": 2.444}, "band_gap_eV": {"HSE06": 2.093, "HSE06 with spin–orbit coupling": 2.007}, "HSE06_valleys_above_conduction_edge_eV": {"Γ": [0.0], "L": [1.47, 1.45, 1.39, 1.36], "X": [1.73, 1.73, 1.6], "Δ": [1.85, 1.85, 1.72]}, "splitting_of_top_two_valence_bands_from_its_parents_under_this_strain_eV": 0.054, "small_cells_own_highest_level_above_the_valence_edge_eV": -0.0, "structure_before_relaxing": {"cell_A": [[7.99, 0.0, 0.0], [0.0, 11.3, 0.0], [0.0, 0.0, 8.104]], "symbols": ["Zn", "Se", "Hg", "Se", "Zn", "Se", "Cd", "Se", "Zn", "Se", "Zn", "Se", "Zn", "Se", "Cd", "Se", "Zn", "S", "Zn", "S", "Zn", "Se", "Zn", "Se", "Zn", "S", "Zn", "Se", "Cd", "S", "Zn", "Se"], "positions_A": [[0.0, 0.0, 1.013], [0.0, 1.412, 3.039], [1.998, 2.825, 3.039], [1.998, 4.238, 1.013], [0.0, 0.0, 5.065], [0.0, 1.412, 7.091], [1.998, 2.825, 7.091], [1.998, 4.238, 5.065], [0.0, 5.65, 1.013], [0.0, 7.062, 3.039], [1.998, 8.475, 3.039], [1.998, 9.888, 1.013], [0.0, 5.65, 5.065], [0.0, 7.062, 7.091], [1.998, 8.475, 7.091], [1.998, 9.888, 5.065], [3.995, 0.0, 1.013], [3.995, 1.412, 3.039], [5.993, 2.825, 3.039], [5.993, 4.238, 1.013], [3.995, 0.0, 5.065], [3.995, 1.412, 7.091], [5.993, 2.825, 7.091], [5.993, 4.238, 5.065], [3.995, 5.65, 1.013], [3.995, 7.062, 3.039], [5.993, 8.475, 3.039], [5.993, 9.888, 1.013], [3.995, 5.65, 5.065], [3.995, 7.062, 7.091], [5.993, 8.475, 7.091], [5.993, 9.888, 5.065]]}, "structure_after_relaxing": {"cell_A": [[7.99, 0.0, 0.0], [0.0, 11.3, 0.0], [0.0, 0.0, 8.102]], "symbols": ["Zn", "Se", "Hg", "Se", "Zn", "Se", "Cd", "Se", "Zn", "Se", "Zn", "Se", "Zn", "Se", "Cd", "Se", "Zn", "S", "Zn", "S", "Zn", "Se", "Zn", "Se", "Zn", "S", "Zn", "Se", "Cd", "S", "Zn", "Se"], "positions_A": [[-0.036, -0.048, 1.023], [-0.139, 1.316, 3.027], [2.056, 2.746, 3.009], [2.026, 4.475, 1.023], [-0.065, -0.056, 5.052], [-0.118, 1.3, 7.102], [1.991, 2.816, 7.125], [1.926, 4.378, 5.061], [-0.135, 5.616, 1.047], [-0.03, 7.079, 3.02], [2.039, 8.446, 2.998], [2.026, 9.988, 1.116], [-0.091, 5.68, 5.024], [-0.13, 6.97, 7.099], [2.032, 8.459, 7.104], [2.023, 9.954, 4.943], [4.065, 0.029, 1.083], [4.155, 1.327, 3.026], [5.943, 2.825, 2.959], [5.956, 4.219, 1.045], [4.059, 0.033, 4.987], [4.11, 1.319, 7.096], [5.993, 2.871, 7.183], [6.049, 4.111, 5.048], [4.125, 5.732, 1.042], [4.013, 7.167, 2.904], [5.944, 8.462, 3.017], [5.989, 9.842, 1.017], [4.079, 5.82, 5.039], [4.125, 7.061, 7.23], [5.947, 8.464, 7.116], [5.958, 9.799, 5.063]]}}, "superlattice_before_relaxing": {"cell_A": [[7.99, 0.0, 0.0], [0.0, 11.3, 0.0], [0.0, 0.0, 32.184]], "symbols": ["Ge", "Ge", "Ge", "Ge", "Ge", "Ge", "Ge", "Ge", "Ge", "Ge", "Ge", "Ge", "Ge", "Ge", "Ge", "Ge", "Ge", "Ge", "Ge", "Ge", "Ge", "Ge", "Ge", "Ge", "Ge", "Ge", "Ge", "Ge", "Ge", "Ge", "Ge", "Ge", "Ge", "Ge", "Ge", "Ge", "Ge", "Ge", "Ge", "Ge", "Ge", "Ge", "Ge", "Ge", "Ge", "Ge", "Ge", "Ge", "Ge", "Ge", "Ge", "Ge", "Ge", "Ge", "Ge", "Ge", "Ge", "Ge", "Ge", "Ge", "Ge", "Ge", "Ge", "Ge", "Zn", "Se", "Hg", "Se", "Zn", "Se", "Cd", "Se", "Zn", "Se", "Zn", "Se", "Zn", "Se", "Cd", "Se", "Zn", "S", "Zn", "S", "Zn", "Se", "Zn", "Se", "Zn", "S", "Zn", "Se", "Cd", "S", "Zn", "Se", "Zn", "Se", "Hg", "Se", "Zn", "Se", "Cd", "Se", "Zn", "Se", "Zn", "Se", "Zn", "Se", "Cd", "Se", "Zn", "S", "Zn", "S", "Zn", "Se", "Zn", "Se", "Zn", "S", "Zn", "Se", "Cd", "S", "Zn", "Se"], "positions_A": [[7.99, 0.0, 0.999], [7.99, 1.412, 2.996], [1.998, 2.825, 2.996], [1.998, 4.238, 0.999], [7.99, 0.0, 4.994], [7.99, 1.412, 6.992], [1.998, 2.825, 6.992], [1.998, 4.238, 4.994], [7.99, 0.0, 8.989], [7.99, 1.412, 10.987], [1.998, 2.825, 10.987], [1.998, 4.238, 8.989], [7.99, 0.0, 12.984], [7.99, 1.412, 14.982], [1.998, 2.825, 14.982], [1.998, 4.238, 12.984], [7.99, 5.65, 0.999], [7.99, 7.062, 2.996], [1.998, 8.475, 2.996], [1.998, 9.888, 0.999], [7.99, 5.65, 4.994], [7.99, 7.062, 6.992], [1.998, 8.475, 6.992], [1.998, 9.888, 4.994], [7.99, 5.65, 8.989], [7.99, 7.062, 10.987], [1.998, 8.475, 10.987], [1.998, 9.888, 8.989], [7.99, 5.65, 12.984], [7.99, 7.062, 14.982], [1.998, 8.475, 14.982], [1.998, 9.888, 12.984], [3.995, 0.0, 0.999], [3.995, 1.412, 2.996], [5.993, 2.825, 2.996], [5.993, 4.238, 0.999], [3.995, 0.0, 4.994], [3.995, 1.412, 6.992], [5.993, 2.825, 6.992], [5.993, 4.238, 4.994], [3.995, 0.0, 8.989], [3.995, 1.412, 10.987], [5.993, 2.825, 10.987], [5.993, 4.238, 8.989], [3.995, 0.0, 12.984], [3.995, 1.412, 14.982], [5.993, 2.825, 14.982], [5.993, 4.238, 12.984], [3.995, 5.65, 0.999], [3.995, 7.062, 2.996], [5.993, 8.475, 2.996], [5.993, 9.888, 0.999], [3.995, 5.65, 4.994], [3.995, 7.062, 6.992], [5.993, 8.475, 6.992], [5.993, 9.888, 4.994], [3.995, 5.65, 8.989], [3.995, 7.062, 10.987], [5.993, 8.475, 10.987], [5.993, 9.888, 8.989], [3.995, 5.65, 12.984], [3.995, 7.062, 14.982], [5.993, 8.475, 14.982], [5.993, 9.888, 12.984], [7.954, 11.252, 17.004], [7.851, 1.316, 19.007], [2.056, 2.746, 18.989], [2.026, 4.475, 17.003], [7.926, 11.244, 21.033], [7.872, 1.3, 23.083], [1.991, 2.816, 23.105], [1.926, 4.378, 21.041], [7.856, 5.616, 17.028], [7.96, 7.079, 19.001], [2.039, 8.446, 18.978], [2.026, 9.988, 17.097], [7.9, 5.68, 21.004], [7.86, 6.97, 23.08], [2.032, 8.459, 23.084], [2.023, 9.954, 20.924], [4.065, 0.029, 17.064], [4.155, 1.327, 19.007], [5.943, 2.825, 18.94], [5.956, 4.219, 17.026], [4.059, 0.033, 20.968], [4.11, 1.319, 23.077], [5.993, 2.871, 23.164], [6.049, 4.111, 21.029], [4.125, 5.732, 17.022], [4.013, 7.167, 18.885], [5.944, 8.462, 18.997], [5.989, 9.842, 16.998], [4.079, 5.82, 21.02], [4.125, 7.061, 23.21], [5.947, 8.464, 23.096], [5.958, 9.799, 21.044], [7.954, 11.252, 25.106], [7.851, 1.316, 27.109], [2.056, 2.746, 27.091], [2.026, 4.475, 25.105], [7.926, 11.244, 29.135], [7.872, 1.3, 31.185], [1.991, 2.816, 31.207], [1.926, 4.378, 29.143], [7.856, 5.616, 25.129], [7.96, 7.079, 27.103], [2.039, 8.446, 27.08], [2.026, 9.988, 25.199], [7.9, 5.68, 29.106], [7.86, 6.97, 31.182], [2.032, 8.459, 31.186], [2.023, 9.954, 29.026], [4.065, 0.029, 25.165], [4.155, 1.327, 27.109], [5.943, 2.825, 27.042], [5.956, 4.219, 25.128], [4.059, 0.033, 29.07], [4.11, 1.319, 31.178], [5.993, 2.871, 31.265], [6.049, 4.111, 29.131], [4.125, 5.732, 25.124], [4.013, 7.167, 26.986], [5.944, 8.462, 27.099], [5.989, 9.842, 25.1], [4.079, 5.82, 29.121], [4.125, 7.061, 31.312], [5.947, 8.464, 31.198], [5.958, 9.799, 29.146]]}, "superlattice_after_relaxing": {"cell_A": [[7.99, 0.0, 0.0], [0.0, 11.3, 0.0], [0.0, 0.0, 32.184]], "symbols": ["Ge", "Ge", "Ge", "Ge", "Ge", "Ge", "Ge", "Ge", "Ge", "Ge", "Ge", "Ge", "Ge", "Ge", "Ge", "Ge", "Ge", "Ge", "Ge", "Ge", "Ge", "Ge", "Ge", "Ge", "Ge", "Ge", "Ge", "Ge", "Ge", "Ge", "Ge", "Ge", "Ge", "Ge", "Ge", "Ge", "Ge", "Ge", "Ge", "Ge", "Ge", "Ge", "Ge", "Ge", "Ge", "Ge", "Ge", "Ge", "Ge", "Ge", "Ge", "Ge", "Ge", "Ge", "Ge", "Ge", "Ge", "Ge", "Ge", "Ge", "Ge", "Ge", "Ge", "Ge", "Zn", "Se", "Hg", "Se", "Zn", "Se", "Cd", "Se", "Zn", "Se", "Zn", "Se", "Zn", "Se", "Cd", "Se", "Zn", "S", "Zn", "S", "Zn", "Se", "Zn", "Se", "Zn", "S", "Zn", "Se", "Cd", "S", "Zn", "Se", "Zn", "Se", "Hg", "Se", "Zn", "Se", "Cd", "Se", "Zn", "Se", "Zn", "Se", "Zn", "Se", "Cd", "Se", "Zn", "S", "Zn", "S", "Zn", "Se", "Zn", "Se", "Zn", "S", "Zn", "Se", "Cd", "S", "Zn", "Se"], "positions_A": [[7.959, 0.051, 1.131], [7.982, 1.637, 3.006], [2.004, 3.037, 3.056], [2.013, 4.395, 1.044], [7.993, 0.194, 5.001], [7.982, 1.604, 7.007], [1.987, 3.014, 7.046], [1.992, 4.417, 5.058], [7.974, 0.186, 9.002], [7.977, 1.592, 10.999], [1.981, 3.005, 11.005], [1.986, 4.434, 9.026], [7.975, 0.217, 13.017], [7.979, 1.509, 15.094], [1.988, 2.898, 14.879], [1.982, 4.434, 12.981], [7.958, 5.703, 1.11], [7.978, 7.267, 3.008], [2.0, 8.665, 3.054], [1.998, 10.027, 1.044], [7.991, 5.835, 5.004], [7.979, 7.252, 7.004], [1.986, 8.664, 7.049], [1.991, 10.065, 5.051], [7.973, 5.839, 9.004], [7.975, 7.253, 10.998], [1.982, 8.668, 11.037], [1.984, 10.08, 9.039], [7.978, 5.847, 12.991], [7.956, 7.115, 15.071], [1.988, 8.496, 14.923], [1.978, 10.084, 13.044], [4.033, 0.053, 1.111], [4.003, 1.624, 3.003], [5.987, 3.039, 3.041], [5.996, 4.261, 0.93], [3.984, 0.187, 5.002], [3.983, 1.603, 7.007], [5.983, 3.014, 7.037], [5.987, 4.433, 5.043], [3.984, 0.188, 9.007], [3.975, 1.59, 11.012], [5.976, 2.998, 11.048], [5.977, 4.422, 9.045], [3.978, 0.206, 13.03], [3.978, 1.503, 15.108], [5.973, 2.917, 14.982], [5.98, 4.439, 13.04], [4.048, 5.732, 1.106], [4.01, 7.265, 3.025], [5.991, 8.679, 3.068], [5.998, 9.919, 0.981], [3.984, 5.833, 5.014], [3.986, 7.255, 7.006], [5.984, 8.667, 7.03], [5.991, 10.091, 5.047], [3.985, 5.844, 9.004], [3.98, 7.254, 10.998], [5.978, 8.666, 11.023], [5.979, 10.074, 9.026], [3.979, 5.84, 12.984], [4.004, 7.114, 15.053], [5.977, 8.525, 14.868], [5.98, 10.106, 13.007], [7.975, 11.245, 16.909], [7.846, 1.115, 19.039], [2.042, 2.539, 18.921], [1.994, 4.273, 16.912], [7.934, 11.052, 21.053], [7.894, 1.12, 23.08], [2.01, 2.642, 23.03], [1.94, 4.2, 20.96], [7.855, 5.594, 16.93], [7.965, 6.902, 19.017], [2.032, 8.257, 18.941], [2.006, 9.808, 17.02], [7.911, 5.497, 21.007], [7.876, 6.79, 23.067], [2.039, 8.28, 23.02], [2.034, 9.782, 20.868], [4.011, 0.014, 16.99], [4.155, 1.149, 19.041], [5.952, 2.634, 18.934], [5.957, 4.125, 17.058], [4.076, -0.154, 20.975], [4.124, 1.135, 23.066], [6.01, 2.678, 23.128], [6.062, 3.934, 21.009], [4.09, 5.655, 16.954], [4.007, 6.996, 18.897], [5.95, 8.284, 18.95], [5.978, 9.787, 16.99], [4.094, 5.64, 21.022], [4.133, 6.886, 23.198], [5.96, 8.277, 23.069], [5.969, 9.608, 21.013], [7.97, 11.069, 25.098], [7.861, 1.128, 27.1], [2.067, 2.553, 27.04], [2.042, 4.277, 25.052], [7.953, 10.998, 29.09], [7.905, 1.161, 31.105], [1.998, 2.774, 31.297], [1.944, 4.178, 29.1], [7.878, 5.423, 25.099], [7.978, 6.883, 27.07], [2.059, 8.235, 27.008], [2.038, 9.795, 25.143], [7.922, 5.466, 29.064], [7.889, 6.88, 31.111], [2.026, 8.472, 31.237], [2.049, 9.744, 28.932], [4.075, -0.165, 25.143], [4.173, 1.145, 27.072], [5.96, 2.644, 26.974], [5.974, 4.034, 25.072], [4.077, -0.193, 28.997], [4.1, 1.192, 31.077], [6.012, 2.764, 31.214], [6.054, 3.937, 29.039], [4.135, 5.54, 25.096], [4.032, 6.962, 26.962], [5.961, 8.26, 27.047], [6.004, 9.657, 25.066], [4.081, 5.637, 29.12], [4.107, 6.968, 31.296], [5.962, 8.425, 31.292], [5.971, 9.582, 29.1]]}, "run_times": ["r²SCAN+rVV10 relaxation of a strained layer in VASP, 2 runs (4 to 32 atoms): 65 to 1,455 s each on 16 vCPUs (AMD EPYC, Intel Xeon).", "r²SCAN and HSE06 levels of a strained layer in VASP, 2 runs (4 to 32 atoms): 246 to 1,622 s each on 16 vCPUs (AMD EPYC, Intel Xeon).", "r²SCAN levels of a strained layer, without and with spin–orbit coupling, in VASP, 2 runs (4 to 32 atoms): 62 to 578 s each on 16 vCPUs (Intel Xeon).", "r²SCAN relaxation of the superlattice in VASP (128 atoms): 4,485 s on 60 vCPUs (AMD EPYC)."]}